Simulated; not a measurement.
{"formula": "CuHg2InS4", "space_group": "Pmn2_1", "property": "point defect", "of": {"defect": "F on S's site", "site": ["S", "2a", 0, 0.1577, 0.6538]}, "method": {"name": "HSE06 supercell at one k-point, with the atoms held where r²SCAN left them after a search in PBEsol, and corrected for its size", "program": "VASP 6.6.1, with our DFT code for the band gap and the permittivities, and pydefect 0.10.1 for the correction", "known_error": "Twenty donors' levels were 0.13 eV from measured ones on average, but the eight deeper than 0.1 eV were 0.3 off and the worst 1.2; those tests had no host whose gap r²SCAN closes."}, "notes": ["A shallow level's depth isn't the hybrid's own, since the model takes its mass and permittivity from the study in r²SCAN.", "The remaining notes are on the crystal's structure and ground state.", "r²SCAN puts Cu's and Ag's filled d levels too high, so such a compound's gap is typically 0.6 to 1.1 eV too narrow, and can close."], "caution": "Some of these results are doubtful; see the notes after them.", "values": {"host_band_gap_eV": 0.72, "stable_charges": [1, 0], "transition_levels": [{"charges": "+1/0", "above_valence_band_eV": 0.72, "below_conduction_band_eV": 0.0, "kind": "shallow donor"}]}, "structure": {"cell": {"a": 8.022, "b": 7.059, "c": 6.648}, "sites": [["Cu", "2a", 0, 0.1621, 0], ["Hg", "4b", 0.2488, 0.3318, 0.4942], ["In", "2a", 0, 0.8377, 0.4979], ["S", "2a", 0, 0.1577, 0.6538], ["S", "2a", 0, 0.8601, 0.1239], ["S", "4b", 0.2359, 0.3202, 0.1069]], "relaxed_in": "r²SCAN", "starting_structure": "a calculated one from the Alexandria database"}, "ground_state": {"method": "r²SCAN", "program": "our DFT code", "energy_above_hull_meV_per_atom": 15, "magnetic_order": "none"}, "notes_on_the_results": {"notes": ["Charges from +1 to −1 were calculated, in a supercell of 48 atoms whose images lie 9.7 Å apart. There, at one mean-value k-point, away from Γ, VASP relaxed 15 defect structures with PBEsol, and then, with r²SCAN, the best at each charge that the defect held. A relaxation stops, often at its first step in the second functional, once it is predicted to gain under 4 meV more in the first or 8 meV in the second, and that gain is counted. One that runs out of steps may have up to 50 meV left. The size correction (after Kumagai and Oba) uses a static permittivity of 15.2 to 17.7 by axis, from our DFT code's perturbation theory with r²SCAN. That functional gives this crystal next to no gap, so the permittivity is a rough one, from a coarse k-mesh that avoids the points of high symmetry. Of three sites it is on the one that is lowest at a charge of +1, by 0.08 and 0.10 eV in PBEsol. Its other charges were started only there, and on another site its levels may differ.", "VASP then ran HSE06 on four of the defect's structures and on the perfect cell, with the atoms held. Those are the states that were stable in r²SCAN or might become so, and the hybrid hasn't tested any other charge. The valence-band top is the perfect cell's highest level, moved by r²SCAN's step from its k-point to the true top, and the gap of 0.7 eV is HSE06's by our DFT code. Spin–orbit coupling is left out, and may narrow that gap by up to a few tenths of an eV.", "As the Fermi level rises through the gap, the defect's charge goes from +1 to 0. (+1/0) is shallow: no deeper state of its electron was found, and a hydrogen-like model with a calculated band mass of 0.071 free-electron masses binds it by under 0.01 eV. No negative state was found to be stable in the gap (though the crossing (+1/−1) lies only 0.31 eV inside the conduction band).", "Counting from the valence-band top, the study from r²SCAN's energies, in the same gap, has (+1/0) shallow, under 0.01 eV from the conduction-band bottom by a hydrogen-like model.", "At a charge of +1, it has 1 In at 2.06 Å and 1 Hg at 2.68 Å, where S had 1 Cu at 2.30 Å, 1 In at 2.49 Å and 2 Hg at 2.57 Å (of which 1 Cu is now 3.48 Å away and 1 Hg is now 2.96 Å away), and lies 0.7 Å off the site.", "These further numbers aren't settled. Another state at a charge of 0 isn't counted, since some of the charge is in a band. If it is counted, then by HSE06's own states, at +1, 0 and −1, (+1/0) lies 0.85 eV inside the conduction band. The energy of so spread an electron depends on the cell. At its one k-point, the perfect crystal's lowest empty level lies 1.15 eV above the conduction-band bottom, and the electron gains up to 0.12 eV by exchange with itself.", "With so narrow a gap in r²SCAN the bands are far from parabolic, so the band mass is rough, and so is a shallow level's depth. Only the nearest neighbours are listed, so longer bonds may be left out.", "In r²SCAN the crystal's bands meet or nearly do, so its step to the valence-band top is rough."]}, "run_times": {"this_property": ["Our DFT code, r²SCAN single point (16 atoms, 36 k-points): 11 s on 4 vCPUs (AMD EPYC 9R45).", "Our DFT code, HSE06 single point, 2 runs (16 atoms, 54 k-points): 1.8 to 2.6 min each on 16 vCPUs (AMD EPYC).", "Our DFT code, HSE06 single point with band energies (16 atoms, 54 k-points, bands at 4 k-points): 7.6 min on 16 vCPUs (AMD EPYC).", "Our DFT code, r²SCAN single point with band energies (16 atoms, 54 k-points, bands at 4 k-points): 28 s on 4 vCPUs (Intel Xeon 6975P-C).", "Our DFT code, r²SCAN DFPT permittivity and Born charges with their ground state (16 atoms, 36 k-points): 22 min on 4 vCPUs (AMD EPYC 9R45).", "Our DFT code, r²SCAN DFPT Γ-point phonons with their ground state (16 atoms, 36 k-points): 38 min on 16 vCPUs (AMD EPYC).", "pydefect, finite-size charge corrections, 15 runs: 1 to 3 s each on 4 vCPUs, summing to 30 s.", "Its runs, timed or not, include those on the perfect crystal, and the semilocal search for the defect's structures."]}}